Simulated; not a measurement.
{"formula": "NdSiBO5", "space_group": "P3_1", "property": "relaxed structure and formation energy", "method": {"name": "r²SCAN", "program": "our DFT code", "known_error": "On compounds of trivalent lanthanides with 4f in the core in our tests, it missed measured volumes by 1.5% and five formation enthalpies by 0.1 eV per atom on average. Its competing phases and elements may have used any of our builds. Put on one zero, their energies agreed within 0.13 meV per atom in nine of ten, but about one magnetic run in fifty ended in another state."}, "notes": ["A learned potential took the relaxation's first steps, and DFT finished it. No distortion of lower symmetry was looked for, except any that an order of spins or orbitals brings, so the crystal may be unstable against one.", "The hull is built from a list of measured and predicted phases of these elements, in the same method. Most of those were relaxed by a learned potential and then loosely by DFT, which in a few left the potential's cell as it was.", "A label such as O1 counts that element's sites, in the structure's order.", "The relaxed crystal is itself among the listed phases, one from the Materials Project.", "Nd is calculated as trivalent, with its 4f electrons held in the core, so their moment and levels are left out. Its PAW file is pslibrary's, regenerated with an added f projector that was set by agreement with VASP.", "Holding 4f in the core leaves false steps in formation energy from one lanthanide to the next. In our tests against measurement, and relative to La₂O₃, the sesquioxides in plain r²SCAN are bound too weakly by 0.4 eV for each Pr, 0.25 for Nd and 0.1 for Sm, and too strongly by up to 0.1 for Tb to Er and 0.2 for Tm. Gd's and Lu's, with 4f in the valence, are 0.15 and 0.2 too weak on that scale. The steps are smaller in alloys. The energy above the hull mostly cancels these steps. A frozen 4f shell overstates the lanthanides' contraction. In our r²SCAN tests against measured cells, insulators' volumes were typically 2% too large with Pr or Nd and 1 to 2% too small with Dy to Tm, against 0.5% too large with Y, La or Lu.", "The gap in r²SCAN is usually too narrow, but the 4f levels that are left out, above all Pr's and Tb's, can really lie inside a wide gap, and make the real one narrower still."], "caution": "Some of these results are doubtful; see the notes after them.", "values": {"formation_energy_eV_per_atom": -3.217, "energy_above_hull_meV_per_atom": 0, "band_gap_eV": 6.06, "gap_is_direct": false, "least_direct_gap_eV": 6.1, "density_g_per_cm3": 4.9, "volume_Å3_per_atom": 11.15, "magnetic_order_without_4f_moments": "none", "dimensions_of_bonding": 3, "is_polar": true, "nearest_neighbours_Å": {"B–O": 1.44, "Si–O": 1.6, "Nd–O": 2.39}, "neighbours": {"Nd": "9 O at 2.39 to 2.73 Å [1 more O at 3.49 Å]", "Si": "4 O (2 at 1.60 and 2 at 1.66 Å) [SiO₄ tetrahedron, angles 101 to 119°]", "B": "4 O (2 at 1.44, 1 at 1.50 and 1 at 1.51 Å)", "O1": "2 B at 1.44 Å (125° apart) and 1 Nd at 2.52 Å", "O2 and O4": "1 B at 1.50 to 1.51 Å, 1 Si at 1.66 Å (B–O–Si 124 to 125°) and 2 Nd at 2.54 to 2.73 Å", "O3 and O5": "1 Si at 1.60 Å and 2 Nd at 2.39 to 2.51 Å"}, "shortest_distances_of_other_pairs_Å": {"Nd–Si": 3.3}, "lowest_mixture_of_other_formulas": [{"formula": "Nd2Si2O7", "space_group": "P2_1/c", "share_of_atoms": 0.458, "formation_energy_eV_per_atom": -3.446, "structure_is_from": "the Materials Project"}, {"formula": "NdB3O6", "space_group": "Pnma", "share_of_atoms": 0.417, "formation_energy_eV_per_atom": -2.97, "structure_is_from": "the Materials Project"}, {"formula": "SiO2", "space_group": "P3_221", "share_of_atoms": 0.125, "formation_energy_eV_per_atom": -3.021, "structure_is_from": "the Materials Project"}], "energy_above_that_mixture_meV_per_atom": -23}, "structure": {"cell": {"a": 6.831, "c": 6.623}, "sites": [["Nd", "3a", 0.0007, 0.4169, 0], ["Si", "3a", 0.4167, -0.0017, 0.1643], ["B", "3a", 0.1162, 0.1, 0.3626], ["O", "3a", 0.0673, 0.0127, 0.5655], ["O", "3a", 0.1395, 0.3315, 0.3491], ["O", "3a", 0.1481, 0.6043, 0.6647], ["O", "3a", 0.3514, 0.1557, 0.3082], ["O", "3a", 0.5252, 0.3903, 0.6676]], "relaxed_in": "r²SCAN", "before_relaxation": {"source": "a calculated one from the Materials Project", "space_group": "P3_1", "cell": {"a": 6.873, "c": 6.701}, "sites": [["Nd", "3a", 0.0012, 0.4156, 0], ["Si", "3a", 0.4189, 0.0006, 0.1647], ["B", "3a", 0.1149, 0.1007, 0.3601], ["O", "3a", 0.0615, 0.0062, 0.5597], ["O", "3a", 0.1411, 0.3338, 0.3512], ["O", "3a", 0.144, 0.6053, 0.6658], ["O", "3a", 0.3513, 0.1574, 0.3085], ["O", "3a", 0.5262, 0.3895, 0.6662]]}}, "notes_on_the_results": {"notes": ["Through its 9 O, Nd shares edges with 4 Nd, 2 Si and 2 B, and corners with 4 Si and 2 B. Through its 4 O, Si shares edges with 2 Nd, and corners with 4 Nd and 2 B. Through its 4 O, B shares edges with 2 Nd, and corners with 2 Nd, 2 Si and 2 B (B–O–B 125°).", "The formation energy is relative to double hcp Nd, diamond Si, α-rhombohedral B and O₂ molecules.", "The NdB₃O₆ in the mixture lies 11 meV per atom below a measured form, which is in space group C2/c (COD 7209453).", "Learned potentials relaxed some other structures of this formula and put them higher, and DFT didn't calculate them, so one may still be lower. The nearest is in space group P3_121, and is estimated to lie about 10 meV per atom higher.", "No moments survive from a start with parallel spins.", "The band gap is indirect, from a point near k = (0.67, −0.33, 0.01) to Γ. The least direct gap lies at Γ. Here k is in the reciprocal axes of the conventional cell."]}, "run_times": {"relaxation_and_ground_state": ["The learned potential PET-OMat, first guess at the structure, which DFT may not use (24 atoms): 17 s on 4 vCPUs (Intel Xeon).", "Our DFT code, r²SCAN single point, 2 runs (24 atoms): 29 s (4×4×4 k-mesh, spin-polarised) and 45 s (150 k-points) on 4 vCPUs (Intel Xeon).", "Our DFT code, r²SCAN relaxation (24 atoms, 4×4×4 k-mesh, 6 steps): 36 s on 4 vCPUs (Intel Xeon Platinum 8488C).", "Our DFT code, r²SCAN single point with band energies (24 atoms, 4×4×4 k-mesh, bands at 49 k-points): 26 s on 16 vCPUs (AMD EPYC).", "Our DFT code, r²SCAN single point with band energies (24 atoms, 4×4×4 k-mesh, bands at 19 k-points): 13 s on 4 vCPUs (AMD EPYC 9R45).", "Together these used 16 vCPU-minutes."]}}